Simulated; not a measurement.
{"formula": "CaMg(PO4)F", "space_group": "C2/c", "property": "band gap under pressure", "method": {"name": "r²SCAN, from cells of slightly less and more volume with the shape and atoms relaxed, at 0 K", "program": "dft", "known_error": "In our tests of r²SCAN on nine mostly stiff crystals without moments, the gap's dE/d ln V was on average 1.0 eV from the measured one and its dE/dP 7 meV per GPa, though a soft crystal's error per GPa can be many times that."}, "notes": ["The remaining notes are on the crystal's structure and ground state.", "The gap in r²SCAN is typically 20 to 30% too narrow, by our tests."], "structure": {"cell": {"a": 6.517, "b": 8.733, "c": 6.918, "beta": 112.48}, "sites": [["Ca", "4e", 0, 0.337, 0.25], ["Mg", "4a", 0, 0, 0], ["P", "4e", 0, 0.679, 0.25], ["O", "8f", 0.1083, 0.2197, 0.6312], ["O", "8f", 0.1707, 0.4279, 0.9097], ["F", "4e", 0, 0.0838, 0.25]], "relaxed_in": "r²SCAN", "starting_structure": "a calculated one from the Materials Project"}, "values": {"gap_slope_with_pressure_meV_per_GPa": 73.2, "gap_slope_with_log_volume_eV": -7.29, "least_direct_gap_slope_with_log_volume_eV": -7.29, "hydrostatic_bulk_modulus_GPa": 99.7}, "ground_state": {"method": "r²SCAN", "program": "dft", "energy_above_hull_meV_per_atom": 0, "band_gap_eV": 6.59, "magnetic_order": "none"}, "notes_on_the_results": {"notes": ["With 2% less and more volume (steps of 0.02 in ln V), and the shape and atoms relaxed, the pressure changes by +2.08 and −1.91 GPa, which is a bulk modulus of 99.7 GPa. Each 1% of volume changes a by 0.37%, b by 0.19% and c by 0.46%, and the angles too.", "The r²SCAN gap changes by +147 meV when squeezed and by −145 meV when stretched, so dE/d ln V is −7.29 eV and dE/dP is 73.2 meV per GPa.", "The gap stays direct, so the least direct gap has nearly the same slope."]}, "run_times": {"this_property": ["r²SCAN relaxation in a fixed cell, 7 runs (16 atoms, 245 k-points): from 9 s (1 step) to 35 s (5 steps) on 16 vCPUs, summing to 2.2 min.", "r²SCAN single point with band energies, 3 runs (16 atoms, 48 k-points, bands at 51 k-points): 13 to 14 s each on 4 vCPUs (AMD EPYC), summing to 41 s.", "Together these used 38 vCPU-minutes."]}}